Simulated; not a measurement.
{"material": "amorphous Zn₇₆In₁₆Sn₈ oxide", "family": "amorphous oxide semiconductors", "design": {"base": "Zn", "second": "Sn", "second_percent": 8, "third": "In", "third_percent": 16, "fourth": null, "fourth_percent": 0}, "nominal_atomic_percent": {"In": 7.41, "O": 53.7, "Sn": 3.7, "Zn": 35.19}, "method": "One cell of this glass, which learned potentials quenched from the melt and DFT then relaxed. One cell's values scatter about the glass's. Springs kept the hot anions from pairing. So fast a quench leaves more disorder than a real glass has, and the composition may really crystallise or unmix. VASP then calculated the cells in r²SCAN+rVV10 at one k-point, without spin. A cell counts as relaxed if no force is over 0.15 eV/Å. A learned potential proposes how the ions follow a strain or a field, and directions in which it slides are pinned. That can leave one cell's modulus a fifth too high. The moduli are Voigt's averages, an upper bound. Neighbours are counted within 1.32 times the cation's usual distance to its three nearest anions, and their means are over the cations. The mean bond length averages each kind of bond's median. The formation energy is from the elements' crystals and molecules, whose runs had their own cutoff and k-meshes, with no correction. The electrons' responses are plain r²SCAN's. The spectrum is of independent electrons on a finer mesh, with the empty bands raised by HSE06's shift. Tauc's line is fitted where α is 30,000 to 200,000 per cm, and no gap is given where it ends well below the cells' lowest transitions. The index is at 633 nm, from ε∞ in a finite field, with that spectrum's dispersion.", "check_against_measurements": {"summary": "Against measurements on dense films and bulk glasses of oxides and oxynitrides, this method's mean error, and its root-mean-square error in a change, were: density 1% low and 5% (45 cases); Young's modulus 18% low and 21% (29 cases); index 1% high and 3% (34 cases); dielectric constant κ 3% low and 37% (76 cases); Tauc gap 13% low and 23% (31 cases, and 1 with no value). Over amorphous materials of all sorts, they were 1% high and 2% for 50 bond lengths, and 1% high and 13% for 53 coordination numbers. No formation energy or thermal conductivity was compared.", "properties": {"density": {"bar": "met", "least_change_taken_as_resolved": "12%"}, "Young's modulus": {"bar": "missed, with an error in a change of 21% (23% among films), against a bar of 11% and 64% for predicting no change", "least_change_taken_as_resolved": "26%"}, "refractive index": {"bar": "missed, with an error in a change of 4.1% among films, against a bar of 3.5% and 19% for predicting no change", "least_change_taken_as_resolved": "7%"}, "dielectric constant κ": {"bar": "missed, with an error in a change of 37% (45% among films), against a bar of 15% and 90% for predicting no change", "least_change_taken_as_resolved": "57%"}, "mean bond length": {"bar": "missed, with an error in a change of 2.7% among films, against a bar of 2% and 22% for predicting no change", "least_change_taken_as_resolved": "4%"}, "mean coordination number": {"bar": "missed, with an error in a change of 13% (15% among films), against a bar of 10% and 69% for predicting no change", "least_change_taken_as_resolved": "17%"}}}, "atoms_in_the_cell": {"In": 8, "O": 54, "Sn": 3, "Zn": 36}, "density_g_per_cm3": 5.986, "youngs_modulus_gpa": 100.759, "mean_coordination": 4.489, "mean_bond_length_angstrom": 2.029, "formation_energy_ev_per_atom": -1.623, "bulk_modulus_gpa": 91.698, "shear_modulus_gpa": 38.257, "failures": [], "structure_from_the_learned_potential": {"cubic_cell_side_angstrom": 10.801, "positions_angstrom": {"In": [[2.707, 2.822, 1.971], [0.408, 5.754, 1.962], [1.836, 5.308, 7.298], [0.524, 3.453, 4.295], [4.172, 8.251, 4.81], [10.149, 7.661, 7.709], [3.763, 2.963, 6.476], [9.348, 8.211, 2.721]], "O": [[4.505, 3.667, 2.607], [7.407, 2.571, 8.52], [5.308, 3.16, 10.61], [10.384, 4.226, 0.666], [8.205, 8.28, 7.122], [6.015, 0.192, 10.31], [0.168, 8.627, 9.304], [8.655, 10.566, 9.306], [0.028, 6.091, 6.412], [0.561, 7.455, 3.272], [2.861, 9.708, 3.736], [7.596, 4.724, 0.481], [0.47, 3.926, 8.149], [2.413, 6.936, 8.677], [5.283, 9.058, 1.401], [6.085, 5.596, 8.498], [2.729, 6.772, 5.744], [1.524, 1.843, 3.38], [3.583, 4.43, 8.106], [6.322, 10.536, 7.318], [2.435, 8.408, 1.092], [6.235, 1.257, 2.602], [4.345, 1.539, 4.942], [1.62, 0.89, 6.319], [9.835, 4.711, 3.28], [7.0, 1.92, 5.325], [8.766, 1.849, 0.712], [0.685, 8.719, 6.358], [5.082, 4.197, 5.334], [4.233, 6.706, 3.421], [8.287, 9.88, 1.775], [4.107, 1.688, 8.109], [9.94, 7.103, 1.075], [9.989, 3.057, 5.901], [8.179, 7.223, 4.031], [3.55, 0.913, 1.249], [9.461, 2.063, 3.201], [9.119, 6.017, 8.701], [0.438, 10.702, 0.827], [3.719, 9.507, 6.615], [4.902, 8.172, 9.302], [6.04, 9.504, 4.449], [10.472, 10.04, 3.463], [7.205, 4.045, 3.09], [1.888, 4.636, 2.846], [9.466, 0.346, 6.293], [7.569, 7.801, 10.335], [2.202, 4.011, 5.538], [7.853, 4.932, 6.177], [4.627, 6.038, 0.387], [2.681, 10.24, 9.502], [5.623, 7.405, 6.22], [2.161, 2.801, 10.718], [10.767, 1.506, 9.16]], "Sn": [[5.786, 2.776, 3.889], [9.749, 0.52, 1.981], [8.766, 3.596, 1.796]], "Zn": [[8.258, 5.323, 4.327], [7.563, 9.728, 10.627], [2.582, 0.688, 4.543], [4.247, 6.194, 9.127], [5.936, 5.519, 6.511], [0.203, 10.338, 5.502], [0.911, 7.2, 5.077], [2.862, 0.165, 7.672], [5.839, 7.542, 0.21], [3.684, 3.117, 9.54], [0.229, 2.018, 7.264], [7.235, 8.146, 5.375], [5.74, 0.269, 5.566], [10.579, 10.401, 9.671], [5.956, 1.151, 8.621], [9.646, 4.739, 7.222], [7.561, 3.134, 6.707], [5.474, 1.52, 0.855], [1.887, 8.313, 10.039], [5.343, 8.848, 7.581], [2.419, 8.214, 7.211], [5.63, 4.589, 1.267], [2.01, 0.796, 10.742], [3.368, 5.219, 4.298], [8.912, 1.603, 4.992], [1.291, 9.157, 2.554], [6.719, 4.11, 9.574], [8.811, 1.694, 9.561], [8.854, 6.218, 10.613], [3.659, 7.076, 1.707], [6.455, 10.105, 2.654], [4.471, 9.839, 10.214], [7.38, 7.055, 8.475], [3.697, 9.969, 2.007], [0.417, 3.356, 9.968], [8.253, 10.233, 7.435]]}}, "structure_relaxed_by_dft": {"cubic_cell_side_angstrom": 10.761, "positions_angstrom": {"In": [[2.692, 2.814, 1.958], [0.415, 5.756, 1.94], [1.839, 5.282, 7.25], [0.501, 3.457, 4.275], [4.167, 8.205, 4.804], [10.143, 7.615, 7.669], [3.71, 2.915, 6.45], [9.304, 8.185, 2.705]], "O": [[4.454, 3.672, 2.652], [7.403, 2.587, 8.486], [5.309, 3.165, 10.605], [10.371, 4.204, 0.675], [8.213, 8.252, 7.067], [5.974, 0.184, 10.268], [0.128, 8.558, 9.304], [8.627, 10.546, 9.288], [0.041, 6.062, 6.349], [0.542, 7.448, 3.256], [2.835, 9.647, 3.732], [7.587, 4.744, 0.489], [0.483, 3.898, 8.098], [2.371, 6.885, 8.667], [5.265, 9.008, 1.396], [6.056, 5.582, 8.481], [2.749, 6.749, 5.743], [1.484, 1.833, 3.349], [3.58, 4.404, 8.061], [6.326, 10.491, 7.303], [2.424, 8.382, 1.099], [6.217, 1.246, 2.593], [4.318, 1.515, 4.913], [1.639, 0.925, 6.288], [9.784, 4.73, 3.263], [6.973, 1.889, 5.316], [8.728, 1.854, 0.714], [0.716, 8.694, 6.354], [5.065, 4.141, 5.341], [4.273, 6.667, 3.419], [8.257, 9.849, 1.759], [4.106, 1.671, 8.09], [9.92, 7.106, 1.051], [9.911, 3.065, 5.873], [8.049, 7.205, 3.928], [3.53, 0.907, 1.246], [9.425, 2.081, 3.198], [9.099, 5.981, 8.643], [0.452, 10.646, 0.865], [3.731, 9.483, 6.591], [4.848, 8.137, 9.28], [6.003, 9.462, 4.433], [10.396, 10.02, 3.493], [7.143, 4.03, 3.055], [1.877, 4.629, 2.821], [9.487, 0.388, 6.323], [7.542, 7.779, 10.258], [2.188, 3.988, 5.492], [7.8, 4.948, 6.143], [4.606, 6.002, 0.405], [2.635, 10.193, 9.463], [5.615, 7.379, 6.221], [2.17, 2.808, 10.675], [0.012, 1.483, 9.152]], "Sn": [[5.76, 2.746, 3.889], [9.709, 0.532, 1.987], [8.735, 3.601, 1.788]], "Zn": [[8.184, 5.321, 4.29], [7.516, 9.697, 10.584], [2.563, 0.682, 4.497], [4.218, 6.16, 9.11], [5.874, 5.488, 6.498], [0.228, 10.304, 5.485], [0.955, 7.188, 5.042], [2.846, 0.159, 7.647], [5.829, 7.495, 0.199], [3.704, 3.11, 9.511], [0.194, 1.989, 7.233], [7.22, 8.121, 5.353], [5.687, 0.246, 5.569], [10.54, 10.342, 9.655], [5.964, 1.157, 8.589], [9.61, 4.713, 7.161], [7.54, 3.142, 6.666], [5.464, 1.512, 0.847], [1.858, 8.267, 10.02], [5.347, 8.814, 7.579], [2.444, 8.184, 7.215], [5.63, 4.584, 1.317], [1.98, 0.81, 10.684], [3.401, 5.144, 4.231], [8.874, 1.574, 4.974], [1.259, 9.159, 2.527], [6.715, 4.118, 9.558], [8.806, 1.71, 9.525], [8.839, 6.222, 10.549], [3.658, 7.066, 1.721], [6.438, 10.054, 2.642], [4.42, 9.802, 10.187], [7.364, 7.018, 8.4], [3.691, 9.934, 2.018], [0.433, 3.365, 9.923], [8.253, 10.197, 7.419]]}}, "run_times": ["melt and quench on the learned potential PET-MAD-S 1.6 (with VASP's single points, to correct its pressure), 6 runs (95 to 104 atoms): 2,239 to 4,252 s each on 16 vCPUs (AMD EPYC, Intel Xeon).", "r²SCAN+rVV10 relaxation in VASP, 6 runs (95 to 104 atoms): 774 to 3,074 s each on 16 vCPUs (AMD EPYC, Intel Xeon).", "r²SCAN response to a field in VASP, 4 runs (95 to 104 atoms): 2,116 to 4,198 s each on 16 vCPUs (AMD EPYC, Intel Xeon).", "r²SCAN+rVV10 force constants in VASP, 4 runs (95 to 104 atoms): 1,522 to 2,304 s each on 16 vCPUs (AMD EPYC, Intel Xeon).", "r²SCAN+rVV10 elastic constants in VASP, 6 runs (95 to 104 atoms): 2,285 to 4,534 s each on 16 vCPUs (AMD EPYC, Intel Xeon).", "HSE06 levels in VASP, 4 runs (95 to 104 atoms): 188 to 767 s each on 16 vCPUs (AMD EPYC, Intel Xeon).", "r²SCAN optical spectrum in VASP, 4 runs (95 to 104 atoms): 1,524 to 2,725 s each on 16 vCPUs (AMD EPYC, Intel Xeon).", "r²SCAN response to a field in VASP (again, by damped steps, as the Born charges had missed their sum rule) (102 atoms): 6,814 s on 16 vCPUs (AMD EPYC)."]}